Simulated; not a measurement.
{"formula": "Hf2V3Ir", "space_group": "R-3m", "property": "electron–phonon coupling and superconductivity", "method": {"name": "Harmonic phonons and their coupling to the electrons by linear response in PBEsol, with spin–orbit coupling, and then the isotropic Eliashberg equations, with an assumed μ* of 0.13, the conventional value (arXiv:cond-mat/9604124), which we take at the phonons' root mean square energy", "program": "dft", "known_error": "In our tests on 11 heavy superconductors it gave 0.4 to 3.4 times the measured transition temperatures, and typically 0.8 times."}, "notes": ["The mesh of phonons stands for a supercell 12 Å wide. The electrons' smearing of 0.4 eV, with which the phonons were calculated, can hide a weak charge-density wave. For the sums over the Fermi surface, the phonons and their coupling were interpolated onto a much denser mesh.", "With an eighth of the points on the mesh for the Fermi surface, λ comes out within 1%. The full mesh's density of states is within 3% of the converged one. The phonons' own mesh wasn't refined. At q = (0, 0, 1.5) and q = (0.5, 0, 0.5) in the reciprocal axes of the cell that is given, where a distortion would double the primitive cell, the phonons are merely interpolated, so an instability there could be missed.", "A transition temperature of zero means that none was found down to 0.1 K.", "It's in PBEsol since we don't run r²SCAN's linear response with spin–orbit coupling."], "caution": "Some of these results are doubtful; see the notes after them.", "structure": {"cell": {"a": 5.135, "c": 12.724}, "sites": [["Hf", "6c", 0, 0, 0.375], ["V", "9d", 0.5, 0, 0.5], ["Ir", "3a", 0, 0, 0]], "relaxed_in": "r²SCAN", "starting_structure": "a calculated one from the Alexandria database"}, "values": {"electron_phonon_coupling_lambda": 0.21, "lambda_by_the_element_that_moves": {"Hf": 0.06, "V": 0.12, "Ir": 0.03}, "three_lowest_branches_share_of_lambda_percent": 14, "most_strongly_coupled_share_of_the_zone_that_gives_half_of_lambda_percent": 43, "superconducting_temperature_K": 0.0, "superconducting_temperature_at_other_mu_star_K": {"0.10": 0, "0.16": 0}, "superconducting_temperature_anisotropic_K": 0.0, "sommerfeld_coefficient_with_phonon_enhancement_mJ_per_K2_per_mol_of_formula_units": 8.6, "states_of_both_spins_at_fermi_level_per_eV_per_atom": 0.5, "plasma_energy_eV": 3.1, "root_mean_square_fermi_speed_1e6_m_per_s": 0.35, "coupling_weighted_logarithmic_mean_phonon_energy_meV": 22, "coupling_weighted_root_mean_square_phonon_energy_meV": 25, "lambda_times_mean_square_phonon_energy_meV2": 130, "phonon_energy_below_which_half_of_lambda_lies_meV": 28, "highest_phonon_energy_meV": 45}, "ground_state": {"method": "r²SCAN", "program": "dft", "energy_above_hull_meV_per_atom": 0, "magnetic_order": "none"}, "notes_on_the_results": {"notes": ["The values aren't for the structure given, but for the one to which it relaxes again in PBEsol without spin–orbit coupling, where its volume is 2.2% smaller."]}, "run_times": {"this_property": ["PBEsol single point, 2 runs (6 atoms): 5 s (98 k-points) and 16 s (1,024 k-points) on 4 vCPUs (Intel Xeon).", "PBEsol relaxation (6 atoms, 432 k-points, 6 steps): 14 s on 4 vCPUs (Intel Xeon).", "PBEsol+SOC DFPT electron–phonon coupling with its ground state, Boltzmann resistivity and Eliashberg equations (6 atoms, 432 k-points, 16-point q-mesh, 8,192-point fine k- and q-mesh): 2.2 h on 60 vCPUs (Intel Xeon).", "Together these used 133 vCPU-hours."]}}